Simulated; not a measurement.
{"formula": "PuMn2Si2", "space_group": "I4/mmm", "property": "orbital make-up of the electronic states", "method": {"name": "r²SCAN, with Löwdin's projections of the states", "program": "our DFT code", "known_error": "In our tests on 61 crystals, our DFT code and VASP agreed within 0.05 eV on a centre and 1 point on a share nine times in ten, but another choice of orbitals often changes a share by 10 to 60% of itself, and typically moves a centre by 0.1 eV, or by 0.3 for an early metal's d and 0.7 for a metal's p."}, "notes": ["Our DFT code projects the states on free atoms' orbitals, made orthogonal by Löwdin's method, and our own script averages over energy, so counts and shares are approximate.", "A shell's centre is the mean energy of the middle 80% of its filled states, over all its element's atoms, and its marks are the means around their 10% and 90% points. Its count includes its share of the bonds, so a formally empty shell has one too.", "Energies are from the Fermi level, and states are counted down to −12 eV, or −17 for Pu 6d and Si 3p. A shell may have gaps between its marks, so its centre is a mean and needn't be a level. Weight in a distant band can pull a mark far out, and the centre too.", "In reality the 5f states of Pu are much changed by spin–orbit coupling and by correlation, which are left out, so their figures are only a rough guide.", "Densities of states are of both spins, and are converged to about 5%, except beside narrow peaks and in dips. Those at the Fermi level are averaged over about 0.1 eV, so beside a steep edge they take in its tail.", "The rest of the states lies in shells that aren't named, such as most elements' outer s, or in no orbital, as between the atoms. Most metals' empty p shells aren't projected on, so their neighbours' counts and shares take in part of that weight.", "The d shell of Pu is wide enough to take in part of the neighbours' states, so its weight in the filled states and at the Fermi level can be too high.", "The remaining notes are on the crystal's structure and ground state.", "A partly filled 5f shell has several states in r²SCAN, and a calculation can end in one that is up to 0.1 eV per atom above the lowest, with another gap and another ranking of the magnetic orders. In our tests, r²SCAN's volumes for metals with moments on plutonium ran from 6% too small to 10% too large.", "The ground state's moments on plutonium are the spins alone, without the orbital moments that spin–orbit coupling brings. The real moments on plutonium, and their order, may be quite different, and in many such metals they vanish.", "DFT can miss strong correlation in the 5f bands of plutonium, so the real states at the Fermi level may be quite different.", "r²SCAN can give a metal moments that are too large, or that the real one lacks, and can choose the wrong order.", "r²SCAN's large moments on Mn made several metals' volumes over 5% too large in our tests."], "caution": "The crystal's structure or ground state is in some doubt; see the notes after the results.", "structure": {"cell": {"a": 4.015, "c": 10.503}, "sites": [["Pu", "2a", 0, 0, 0], ["Mn", "4d", 0, 0.5, 0.25], ["Si", "4e", 0, 0, 0.3873]], "relaxed_in": "r²SCAN", "starting_structure": "a calculated one from the Materials Project"}, "values": {"filled_shells": {"Pu 6d": {"electrons_per_atom": 2.8, "centre_eV": -3.29, "lower_mark_eV": -8.7, "upper_mark_eV": -0.6}, "Pu 5f": {"electrons_per_atom": 5.3, "centre_eV": -1.23, "lower_mark_eV": -2.1, "upper_mark_eV": -0.5}, "Mn 3d": {"electrons_per_atom": 5.6, "centre_eV": -2.86, "lower_mark_eV": -4.4, "upper_mark_eV": -1.0}, "Si 3p": {"electrons_per_atom": 3.0, "centre_eV": -3.25, "lower_mark_eV": -6.0, "upper_mark_eV": -1.1}}, "states_at_the_fermi_level_per_eV_per_atom": 0.39, "mean_states_per_eV_per_atom_in_ranges_from_the_fermi_level": {"−1.5 to 0 eV": 0.96, "−0.3 to 0 eV": 0.36, "0 to 0.3 eV": 0.99, "0 to 1.5 eV": 0.91}, "shares_at_the_fermi_level_percent": {"Pu 5f": 40, "Mn 3d": 33, "Pu 6d": 13, "Si 3p": 9, "the rest": 5}, "states_at_the_fermi_level_per_eV_per_atom_of_its_element": {"Pu 6d": 0.26, "Pu 5f": 0.77, "Mn 3d": 0.32, "Si 3p": 0.087}}, "ground_state": {"method": "r²SCAN", "program": "our DFT code", "energy_above_hull_meV_per_atom": 0, "magnetic_order": "antiferromagnetic"}, "notes_on_the_results": {"notes": ["Within 1.5 eV of the Fermi level the density of states, per eV and atom and averaged over about 0.1 eV, is highest (2.06) at the lower end of that range. Within 1.5 eV of the Fermi level it is lowest (0.28) at −0.10 eV.", "The remaining notes are on the crystal's structure and ground state.", "In its magnetic order, a distortion strains the crystal by up to 2.2% and shifts atoms by up to 0.04 Å, which is averaged out in the structure that is given.", "Spin–orbit coupling takes the ground state's density of states at the Fermi level from 0.39 to 0.25 per eV per atom."]}, "run_times": {"this_property": ["Our DFT code, r²SCAN single point with density of states (10 atoms, 500 k-points, 2,916-point k-mesh for the density of states, spin-polarised): 80 s on 16 vCPUs (AMD EPYC)."]}}